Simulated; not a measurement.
{"formula": "Rb3KZn2Pb2", "space_group": "Pm", "property": "relaxed structure and formation energy", "method": {"name": "r²SCAN", "program": "our DFT code", "known_error": "On alloys and other crystals with few anions or none in our tests, it missed measured formation enthalpies by 0.05 eV per atom and volumes by 1.5% on average. Its competing phases and elements may have used any of our builds. Put on one zero, their energies agreed within 0.13 meV per atom in nine of ten, but about one magnetic run in fifty ended in another state."}, "notes": ["A learned potential took the relaxation's first steps, and DFT finished it. No distortion of lower symmetry was looked for, except any that an order of spins or orbitals brings, so the crystal may be unstable against one.", "The values with spin–orbit coupling rest on a further run, with no atom moved. All the others leave it out. In our tests on six compounds, our DFT code and VASP differed by 0.01 eV per atom on average in the coupling's effect on the formation energy.", "The hull is built from a list of measured and predicted phases of these elements, in the same method. Most of those were relaxed by a learned potential and then loosely by DFT, which in a few left the potential's cell as it was.", "Without spin–orbit coupling, which lowers free atoms of Tl, Pb, Bi and Po, the cohesive energy is too high.", "A label such as Rb1 counts that element's sites, in the structure's order.", "The formation energy is relative to bcc Rb, bcc K, hcp Zn and fcc Pb.", "Our list of phases has no other structure of this formula, so none was compared.", "Without spin–orbit coupling, the gap in r²SCAN of a compound of Pb, Bi or Po can be far wider than the real one, as it is in PbTe and Bi₂Te₃."], "caution": "Some of these results are doubtful; see the notes after them.", "structure": {"cell": {"a": 6.908, "b": 6.698, "c": 7.187, "beta": 107.81}, "sites": [["Rb", "1a", 0, 0, 0], ["Rb", "1a", 0.3453, 0, 0.6719], ["Rb", "1b", 0.0468, 0.5, 0.3447], ["K", "1b", 0.7084, 0.5, 0.6767], ["Zn", "2c", 0.5226, 0.2491, 0.1782], ["Pb", "1a", 0.7678, 0, 0.4292], ["Pb", "1b", 0.2893, 0.5, 0.919]], "relaxed_in": "r²SCAN", "before_relaxation": {"source": "a calculated one from the Open Quantum Materials Database", "space_group": "Pm", "cell": {"a": 7.043, "b": 6.76, "c": 7.129, "beta": 107.62}, "sites": [["Rb", "1a", 0, 0, 0], ["Rb", "1a", 0.3427, 0, 0.665], ["Rb", "1b", 0.0282, 0.5, 0.3481], ["K", "1b", 0.6886, 0.5, 0.6848], ["Zn", "2c", 0.514, 0.2501, 0.1779], ["Pb", "1a", 0.7668, 0, 0.4297], ["Pb", "1b", 0.269, 0.5, 0.9184]]}}, "values": {"formation_energy_eV_per_atom": -0.205, "energy_above_hull_meV_per_atom": 9, "cohesive_energy_eV_per_atom": 1.66, "band_gap_eV": 0.5, "gap_is_direct": false, "least_direct_gap_eV": 0.66, "density_g_per_cm3": 4.41, "volume_Å3_per_atom": 39.58, "magnetic_order": "none", "formation_energy_with_spin_orbit_eV_per_atom": -0.216, "band_gap_with_spin_orbit_eV": 0.52, "least_direct_gap_with_spin_orbit_eV": 0.73, "dimensions_of_bonding": 3, "is_polar": true, "nearest_neighbours_Å": {"Zn–Pb": 2.65, "K–Zn": 3.81, "Rb–K": 3.82, "Rb–Zn": 3.82, "Rb–Pb": 3.83}, "neighbours": {"Rb1": "4 Zn (2 at 3.82 and 2 at 4.23 Å), 5 Rb at 3.83 to 4.69 Å, 4 Pb (1 at 3.89, 1 at 3.92 and 2 at 4.03 Å) and 2 K at 4.22 Å", "Rb2": "4 Pb (2 at 3.83 and 2 at 3.87 Å), 5 Rb at 3.83 to 4.69 Å, 2 Zn at 3.85 Å and 2 K at 4.18 Å [2 more Zn at 4.42 Å]", "Rb3": "3 K (1 at 3.82, 1 at 4.46 and 1 at 4.65 Å), 4 Zn (2 at 3.84 and 2 at 4.18 Å), 4 Pb (1 at 3.91, 1 at 3.95 and 2 at 4.00 Å) and 4 Rb (2 at 4.12 and 2 at 4.25 Å)", "K": "2 Zn at 3.81 Å, 4 Pb (1 at 3.81, 1 at 3.85 and 2 at 3.87 Å) and 7 Rb at 3.82 to 4.65 Å [2 more Zn at 4.51 Å]", "Zn": "2 Pb at 2.65 and 2.66 Å (178° apart), 2 Zn at 3.34 and 3.36 Å, 1 K at 3.81 Å and 5 Rb at 3.82 to 4.23 Å", "Pb1 and Pb2": "2 Zn at 2.65 to 2.66 Å (78° apart), 6 Rb at 3.83 to 4.03 Å and 2 K at 3.81 to 3.87 Å"}, "lowest_mixture_of_other_formulas": [{"formula": "RbPb", "space_group": "I4_1/acd", "share_of_atoms": 0.429, "formation_energy_eV_per_atom": -0.366, "structure_is_from": "the Materials Project"}, {"formula": "KZn13", "space_group": "Fm-3c", "share_of_atoms": 0.25, "formation_energy_eV_per_atom": -0.105, "structure_is_from": "the Materials Project"}, {"formula": "K6ZnPb2", "space_group": "C2/m", "share_of_atoms": 0.161, "formation_energy_eV_per_atom": -0.19, "structure_is_by_analogy": true}, {"formula": "Rb", "share_of_atoms": 0.161}], "energy_above_that_mixture_meV_per_atom": 9}, "notes_on_the_results": {"notes": ["With a gap as narrow as this crystal's, r²SCAN can put the wrong valley lowest, as it does in Ge.", "No moments survive from a start with parallel spins.", "The band gap is indirect, from the zone-boundary point k = (0.5, 0, −0.5) to Γ. The least direct gap lies at Γ. Here k is in the reciprocal axes of the conventional cell.", "Spin–orbit coupling changes the gap by at most a third, and on average narrows the direct gaps by under a third of the least one, so the bands are taken not to be inverted by it."]}, "run_times": {"relaxation_and_ground_state": ["The learned potential PET-MAD, first guess at the structure, which DFT may not use (8 atoms): 8 s on 4 vCPUs (AMD EPYC).", "Our DFT code, r²SCAN single point, 3 runs (8 atoms): from 6 s (36 k-points) to 34 s (192 k-points) on 4 vCPUs, summing to 71 s.", "Our DFT code, r²SCAN relaxation, 2 runs (8 atoms): 14 s (64 k-points, 6 steps) and 22 s (150 k-points, 4 steps) on 16 vCPUs (Intel Xeon).", "Our DFT code, r²SCAN single point with band energies (8 atoms, 72 k-points, bands at 138 k-points): 8 s on 16 vCPUs (AMD EPYC).", "Our DFT code, r²SCAN single point with band energies (8 atoms, 72 k-points, bands at 21 k-points): 11 s on 4 vCPUs (AMD EPYC).", "Our DFT code, r²SCAN+SOC single point with band energies, 2 runs (8 atoms, 36 k-points): 8 s (with a search for the band edges over many further k-points) and 13 s (bands at 12 k-points) on 16 vCPUs.", "Together these used 23 vCPU-minutes."]}}